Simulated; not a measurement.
{"formula": "In2SeS", "space_group": "R3m", "property": "refractive index and optical absorption", "method": {"name": "r²SCAN+rVV10 by independent particles, moved to HSE06's gap, without excitons, local fields, phonons or spin–orbit coupling", "program": "dft", "known_error": "In our tests on 54 crystals with direct gaps over 1.2 eV, it missed the refractive index measured below the gap by 3% on average, while Abbe numbers were about a quarter too high, and absorption near the edge was often only half the measured."}, "notes": ["Coordinates of k are in the reciprocal axes of the conventional cell."], "caution": "Some of these results are doubtful; see the notes after them.", "values": {"refractive_index_at_long_wavelengths": 3.48, "electronic_permittivity": 12.1, "refractive_index_at_589_nm": 4.69, "refractive_index_at_589_nm_by_polarisation": {"across c": 4.35, "along c": 5.29}, "birefringence_at_long_wavelengths": 0.418, "birefringence_at_589_nm": 0.94, "abbe_number": null, "onset_of_direct_absorption_at_1_per_μm_eV": 1.28, "onset_above_band_gap_eV": 0.66, "onset_of_direct_absorption_at_10_per_μm_eV": 1.84, "direct_absorption_at_589_nm_per_μm": 30, "efficiency_of_an_ideal_solar_cell_0.5_μm_thick_by_direct_absorption_percent": 10.9}, "structure": {"cell": {"a": 3.886, "c": 22.753}, "sites": [["In", "3a", 0, 0, 0], ["In", "3a", 0, 0, 0.1685], ["Se", "3a", 0, 0, 0.5751], ["S", "3a", 0, 0, 0.7754]], "relaxed_in": "r²SCAN+rVV10", "starting_structure": "a calculated one from the Alexandria database"}, "ground_state": {"method": "r²SCAN+rVV10", "program": "dft", "energy_above_hull_meV_per_atom": 105, "magnetic_order": "none"}, "notes_on_the_results": {"notes": ["Every transition is moved up by 0.24 eV, which makes the least direct gap 1.19 eV, as in HSE06. The band gap in HSE06 is 0.62 eV, and without phonons nothing is absorbed between the two.", "The transition across r²SCAN+rVV10's least direct gap, at the zone-boundary point k = (0, 0, 1.5), is allowed: its Kane energy 2|p|²/m is 4.3 eV, as a mean over polarisations (0.00 across c and 13 along c).", "Some polarisation reaches 1 per μm at 1.20 eV, and at 1.70 eV all of them do, a spread of 0.50 eV. By axis, it is first reached at 1.70 eV across c and 1.20 eV along c.", "Up to 8 eV, the mean ε₂, smoothed, has peaks of 16 at 2.3 eV and 14 at 4.7 eV.", "Light of 589 nm lies above the direct gap, so the index there is the real part of a complex one, which we haven't tested and which can change fast with the wavelength. The mean index doesn't rise from 656 nm to 486, where it is 4.69 and 3.50, so it has no Abbe number.", "Sunlight (AM1.5G) offers 61.4 mA/cm² above the band gap of 0.62 eV, of which a film 500 nm thick on a mirror, with no reflection at its front, absorbs 34.9. With only the radiative loss of a perfect absorber with that gap, a film's efficiency would be 10.9%. That counts only direct absorption. With so indirect a gap a real film also absorbs with a phonon's help, as silicon does, and could be far more efficient.", "Spin–orbit coupling, which is left out, narrows the band gap by 0.12 eV, but hardly changes the least direct one.", "The onsets share the error of HSE06's gap. In our tests on 27 semiconductors to which it gave under 1 eV, HSE06 missed the measured gap by 0.2 eV on average.", "The remaining notes are on the crystal's structure and ground state.", "In r²SCAN+rVV10, a gap as narrow as this crystal's is often half the real one, or less."]}, "run_times": {"this_property": ["HSE06 single point with band energies (4 atoms, 196 k-points, bands at 5 k-points): 80 s on 16 vCPUs (Intel Xeon).", "r²SCAN+rVV10 single point with independent-particle optics, 2 runs (4 atoms, 432 k-points): 18 s (1 k-point for the optics, 7 empty bands) and 3.7 min (19 empty bands) on 4 vCPUs (AMD EPYC).", "Together these used 37 vCPU-minutes."]}}